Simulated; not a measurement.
{"formula": "C36H16F10O2", "space_group": "P-1", "property": "effective masses", "method": {"name": "r²SCAN+rVV10 without spin–orbit coupling or phonons, as the bare bands' conductivity masses, averaged over each edge's carriers at 300 K", "program": "The DFT code and BoltzTraP2 26.3.1"}, "notes": ["A carrier's mass is the harmonic mean over directions.", "The distance to the next band is the least at one k-point, among the states within 0.1 eV of the edge.", "A density-of-states mass gives the effective density of states at 300 K, and can lie under the conductivity mass where a band isn't parabolic.", "Values are capped at 50 mₑ. A heavier mass is only rough, and the interpolation's noise can make it far too light.", "Coordinates of k are in the reciprocal axes of the conventional cell."], "caution": "Some of these results are doubtful; see the notes after them.", "values": {"electron_mass_mₑ": 1.2, "electron_masses_by_direction_mₑ": {"at 30° from the normal to the bc plane": 0.43, "at 14° from [1−1−1]": 4.2, "at 23° from [01−1]": 35}, "electron_density_of_states_mass_mₑ": 3.2, "effective_density_of_conduction_states_at_300_K_per_cm3": 1.5e+20, "conduction_bottom_at": "zone-boundary point k = (0.5, 0, 0)", "distance_to_the_next_conduction_band_eV": 0.17, "hole_mass_mₑ": 15, "hole_masses_by_direction_mₑ": {"at 4° from a": 5.3, "at 9° from [011]": "over 50", "at 22° from [01−1]": "over 50"}, "hole_density_of_states_mass_mₑ": 11, "effective_density_of_valence_states_at_300_K_per_cm3": 9.6e+20, "valence_top_at": "near k = (−0.41, 0.55, 0.45)", "distance_to_the_next_valence_band_eV": 0.51}, "structure": {"cell": {"a": 4.834, "b": 9.388, "c": 14.427, "alpha": 99.19, "beta": 98.59, "gamma": 97.25}, "sites": [["C", "2i", 0.0236, 0.3549, 0.3646], ["C", "2i", 0.0265, 0.1791, 0.786], ["C", "2i", 0.0591, 0.7704, 0.5989], ["C", "2i", 0.1288, 0.6231, 0.7199], ["C", "2i", 0.132, 0.0186, 0.8966], ["C", "2i", 0.1101, 0.0769, 0.1465], ["C", "2i", 0.1428, 0.2296, 0.4915], ["C", "2i", 0.2152, 0.9174, 0.257], ["C", "2i", 0.2057, 0.1485, 0.8637], ["C", "2i", 0.2722, 0.4417, 0.4281], ["C", "2i", 0.2909, 0.0482, 0.2249], ["C", "2i", 0.2907, 0.8716, 0.6429], ["C", "2i", 0.3473, 0.3695, 0.5039], ["C", "2i", 0.3642, 0.7244, 0.7646], ["C", "2i", 0.4269, 0.5752, 0.4233], ["C", "2i", 0.4686, 0.2431, 0.9123], ["C", "2i", 0.4532, 0.8486, 0.7274], ["C", "2i", 0.4509, 0.6099, 0.1212], ["H", "2i", 0.0659, 0.5297, 0.7517], ["H", "2i", 0.0748, 0.2776, 0.7579], ["H", "2i", 0.1538, 0.1766, 0.119], ["H", "2i", 0.2691, 0.9919, 0.9557], ["H", "2i", 0.3458, 0.8899, 0.3173], ["H", "2i", 0.346, 0.9656, 0.6111], ["H", "2i", 0.3714, 0.6334, 0.3661], ["H", "2i", 0.4769, 0.7071, 0.8315], ["O", "2i", 0.3737, 0.782, 0.0205], ["F", "2i", -0.0097, 0.7751, 0.4308], ["F", "2i", 0.1937, 0.5444, 0.0793], ["F", "2i", 0.2774, 0.1086, 0.486], ["F", "2i", 0.3643, 0.4812, 0.9001], ["F", "2i", 0.4571, 0.626, 0.2165]], "relaxed_in": "r²SCAN+rVV10", "starting_structure": "a measured one from the Crystallography Open Database"}, "ground_state": {"method": "r²SCAN+rVV10", "program": "dft", "energy_above_hull_meV_per_atom": 266, "magnetic_order": "none"}, "notes_on_the_results": {"notes": ["The valence band comes within 0.02 eV of its top at the zone-boundary point k = (0.5, 0, 0) too.", "Holes, whose edge lies at a point near k = (−0.41, 0.55, 0.45): 5.31 mₑ at 4° from a, 89 at 9° from [011] and 2800 at 22° from [01−1], with a harmonic mean of 15.0. Their band comes within 0.02 eV of that edge at the zone-boundary point k = (0.5, 0, 0), where the gap counts as direct. Their density-of-states mass, with all bands and valleys, is 11.4 mₑ. At the edge's own wavevector, the next band lies 0.58 eV lower. Among the states within 0.1 eV of the edge, that vertical distance falls to about 0.51 eV.", "The remaining notes are on the crystal's structure and ground state.", "Its volume ends 7% smaller than in the measured structure from which it began. The calculation leaves out thermal and zero-point expansion.", "In our tests on crystals of molecules, so narrow a gap in r²SCAN+rVV10 was typically 25 to 40% narrower than HSE06's, which may itself be too narrow."], "on_the_method": {"known_error": "We have no test on crystals of molecules or on bands as narrow as its holes', whose masses depend strongly on the functional, and whose real carriers often hop as small polarons."}}, "run_times": {"this_property": ["r²SCAN+rVV10 single point with band energies, 6 runs (64 atoms, 20 k-points): from 8 s (bands at 1 k-point) to 75 s (bands at 320 k-points) on 16 vCPUs, summing to 5.0 min.", "BoltzTraP2, band interpolation and Boltzmann transport (64 atoms, 3 bands, 571 irreducible k-points): 5 s on 4 vCPUs (Intel Xeon).", "Together these used 81 vCPU-minutes."]}}